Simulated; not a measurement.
{"formula": "Sr2Pd12Ge7", "space_group": "P-6", "property": "relaxed structure and formation energy", "method": {"name": "r²SCAN", "program": "dft", "known_error": "On alloys and other crystals with few anions or none in our tests, it missed measured formation enthalpies by 0.05 eV per atom and volumes by 1.5% on average. Its competing phases and elements may have used any of our builds. Put on one zero, their energies agreed within 0.13 meV per atom in nine of ten, but about one magnetic run in fifty ended in another state."}, "notes": ["The hull is built from a list of measured and predicted phases of these elements, in the same method. Most of those were relaxed by a learned potential and then loosely by DFT, which in a few left the potential's cell as it was.", "In our tests the cohesive energies of 22 transition metals missed by 0.4 eV per atom on average, and a compound carries its elements' errors in proportion.", "The states at the Fermi level are averaged over about 0.1 eV.", "A label such as Sr1 counts that element's sites, in the structure's order.", "The formation energy is relative to fcc Sr (ferromagnetic in r²SCAN, unlike the real metal; the moments lower that metal by about 8 meV per Sr atom), fcc Pd (ferromagnetic in r²SCAN, unlike the real metal; the moments lower that metal by about 10 meV per Pd atom) and diamond Ge.", "Our list of phases has no other structure of this formula, so none was compared."], "values": {"formation_energy_eV_per_atom": -0.629, "energy_above_hull_meV_per_atom": 8, "cohesive_energy_eV_per_atom": 4.44, "band_gap_eV": 0.0, "states_at_fermi_level_per_eV_per_atom": 0.48, "unenhanced_sommerfeld_coefficient_mJ_per_K2_per_mol_of_atoms": 1.12, "density_g_per_cm3": 9.12, "volume_Å3_per_atom": 16.99, "magnetic_order": "none", "dimensions_of_bonding": 3, "is_polar": false, "nearest_neighbours_Å": {"Pd–Ge": 2.42, "Sr–Ge": 3.18}, "neighbours": {"Sr1": "6 Ge at 3.19 Å and 12 Pd (6 at 3.31, 3 at 3.50 and 3 at 3.60 Å)", "Sr2": "6 Ge at 3.18 Å and 9 Pd (6 at 3.27 and 3 at 3.55 Å)", "Pd1": "4 Ge (1 at 2.52, 2 at 2.55 and 1 at 2.59 Å), 5 Pd (1 at 2.88, 2 at 2.89 and 2 at 3.08 Å) and 3 Sr (2 at 3.27 and 1 at 3.60 Å)", "Pd2": "4 Ge (1 at 2.42, 1 at 2.49 and 2 at 2.53 Å), 7 Pd at 2.86 to 3.00 Å and 1 Sr at 3.50 Å", "Pd3": "4 Ge (2 at 2.56, 1 at 2.57 and 1 at 2.63 Å), 5 Pd (2 at 2.86, 2 at 2.89 and 1 at 2.97 Å) and 3 Sr (2 at 3.31 and 1 at 3.55 Å)", "Pd4": "5 Ge (1 at 2.52, 2 at 2.69 and 2 at 2.83 Å) and 7 Pd (3 at 2.97, 2 at 3.00 and 2 at 3.08 Å)", "Ge1": "9 Pd (3 at 2.42 and 6 at 2.83 Å)", "Ge2": "7 Pd at 2.49 to 2.69 Å and 2 Sr at 3.18 Å", "Ge3": "7 Pd at 2.52 to 2.63 Å and 2 Sr at 3.19 Å"}, "shortest_distances_of_other_pairs_Å": {"Ge–Ge": 3.66, "Sr–Sr": 3.93}, "lowest_mixture_of_other_formulas": [{"formula": "SrPd5Ge3", "space_group": "Pnma", "share_of_atoms": 0.857, "formation_energy_eV_per_atom": -0.655, "structure_is_by_analogy": true}, {"formula": "Pd2Ge", "space_group": "P-62m", "share_of_atoms": 0.143, "formation_energy_eV_per_atom": -0.522, "structure_is_from": "the Materials Project"}], "energy_above_that_mixture_meV_per_atom": 8}, "structure": {"cell": {"a": 10.243, "c": 3.927}, "sites": [["Sr", "1a", 0, 0, 0], ["Sr", "1d", "1/3", "2/3", 0.5], ["Pd", "3j", 0.1055, 0.3917, 0], ["Pd", "3j", 0.3946, 0.214, 0], ["Pd", "3k", 0.0474, 0.7664, 0.5], ["Pd", "3k", 0.5358, 0.104, 0.5], ["Ge", "1e", "2/3", "1/3", 0], ["Ge", "3j", 0.0681, 0.6171, 0], ["Ge", "3k", 0.2641, 0.0412, 0.5]], "relaxed_in": "r²SCAN", "before_relaxation": {"source": "a calculated one from the Alexandria database", "space_group": "P-6", "cell": {"a": 10.333, "c": 3.948}, "sites": [["Sr", "1a", 0, 0, 0], ["Sr", "1d", "1/3", "2/3", 0.5], ["Pd", "3j", 0.1058, 0.3924, 0], ["Pd", "3j", 0.394, 0.2137, 0], ["Pd", "3k", 0.0475, 0.7668, 0.5], ["Pd", "3k", 0.5375, 0.1068, 0.5], ["Ge", "1e", "2/3", "1/3", 0], ["Ge", "3j", 0.0686, 0.6167, 0], ["Ge", "3k", 0.2632, 0.0411, 0.5]]}}, "notes_on_the_results": {"notes": ["DFT reaches this structure both by itself and after a learned potential has taken the relaxation's first steps. No distortion of lower symmetry was looked for, except any that an order of spins or orbitals brings, so the crystal may be unstable against one.", "No lower state came from starting with parallel spins."]}, "run_times": {"relaxation_and_ground_state": ["The learned potential PET-MAD, first guess at the structure, which DFT may not use (21 atoms): 13 s on 4 vCPUs (AMD EPYC).", "r²SCAN single point, 3 runs (21 atoms): from 39 s (144 k-points, light settings) to 77 s (54 k-points, spin-polarised) on 4 vCPUs (Intel Xeon), summing to 3.0 min.", "r²SCAN single point, 3 runs (21 atoms): from 13 s (144 k-points, spin-polarised, light settings) to 22 s (325 k-points) on 16 vCPUs (AMD EPYC), summing to 49 s.", "r²SCAN relaxation, 2 runs (21 atoms): 11 s (63 k-points, 4 steps) and 23 s (144 k-points, 6 steps) on 16 vCPUs (AMD EPYC).", "r²SCAN single point with band energies (21 atoms, 160 k-points, bands at 113 k-points): 91 s on 16 vCPUs (Intel Xeon).", "Together these used 59 vCPU-minutes."]}}